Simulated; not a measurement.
{"formula": "Mg3In6Ga2", "space_group": "I4/mmm", "property": "orbital make-up of the electronic states", "method": {"name": "r²SCAN, with Löwdin's projections of the states", "program": "our DFT code", "known_error": "In our tests on 61 crystals, our DFT code and VASP agreed within 0.05 eV on a centre and 1 point on a share nine times in ten, but another choice of orbitals often changes a share by 10 to 60% of itself, and typically moves a centre by 0.1 eV, or by 0.3 for an early metal's d and 0.7 for a metal's p."}, "notes": ["Our DFT code projects the states on free atoms' orbitals, made orthogonal by Löwdin's method, and our own script averages over energy, so counts and shares are approximate.", "A shell's centre is the mean energy of the middle 80% of its filled states, over all its element's atoms, and its marks are the means around their 10% and 90% points. Its count includes its share of the bonds, so a formally empty shell has one too.", "Energies are from the Fermi level, and states are counted down to −17 eV. A shell may have gaps between its marks, so its centre is a mean and needn't be a level. Weight in a distant band can pull a mark far out, and the centre too.", "Densities of states are of both spins, and are converged to about 5%, except beside narrow peaks and in dips. Those at the Fermi level are averaged over about 0.1 eV, so beside a steep edge they take in its tail.", "The rest of the states lies in shells that aren't named, such as most elements' outer s, or in no orbital, as between the atoms. Most metals' empty p shells aren't projected on, so their neighbours' counts and shares take in part of that weight.", "These states are calculated without spin–orbit coupling, which would split In 5p."], "structure": {"cell": {"a": 4.308, "c": 28.829}, "sites": [["Mg", "2a", 0, 0, 0], ["Mg", "4e", 0, 0, 0.162], ["In", "4e", 0, 0, 0.2646], ["In", "8g", 0, 0.5, 0.0758], ["Ga", "4e", 0, 0, 0.3572]], "relaxed_in": "r²SCAN", "starting_structure": "a calculated one from the Alexandria database"}, "values": {"filled_shells": {"In 5s": {"electrons_per_atom": 1.2, "centre_eV": -5.35, "lower_mark_eV": -9.0, "upper_mark_eV": -1.4}, "In 5p": {"electrons_per_atom": 2.2, "centre_eV": -3.27, "lower_mark_eV": -7.7, "upper_mark_eV": -0.7}, "Ga 4s": {"electrons_per_atom": 1.2, "centre_eV": -6.4, "lower_mark_eV": -9.4, "upper_mark_eV": -2.1}, "Ga 4p": {"electrons_per_atom": 2.5, "centre_eV": -3.15, "lower_mark_eV": -7.3, "upper_mark_eV": -0.6}}, "states_at_the_fermi_level_per_eV_per_atom": 0.31, "mean_states_per_eV_per_atom_in_ranges_from_the_fermi_level": {"−1.5 to 0 eV": 0.37, "−0.3 to 0 eV": 0.32, "0 to 0.3 eV": 0.33, "0 to 1.5 eV": 0.38}, "shares_at_the_fermi_level_percent": {"In 5p": 50, "Ga 4p": 21, "In 5s": 14, "Ga 4s": 3, "the rest": 12}, "states_at_the_fermi_level_per_eV_per_atom_of_its_element": {"In 5s": 0.08, "In 5p": 0.29, "Ga 4s": 0.053, "Ga 4p": 0.36}}, "ground_state": {"method": "r²SCAN", "program": "our DFT code", "energy_above_hull_meV_per_atom": 82, "magnetic_order": "none"}, "notes_on_the_results": {"notes": ["Within 1.5 eV of the Fermi level the density of states, per eV and atom and averaged over about 0.1 eV, is highest (0.47) at the upper end of that range. Within 1.5 eV of the Fermi level it is lowest (0.30) at −0.05 eV."]}, "run_times": {"this_property": ["Our DFT code, r²SCAN single point with density of states (11 atoms, 8×8×8 k-mesh, 16×16×16 k-mesh for the density of states): 56 s on 16 vCPUs (Intel Xeon)."]}}